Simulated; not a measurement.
{"formula": "Y6Rh2Ge", "space_group": "Immm", "property": "relaxed structure and formation energy", "method": {"name": "r²SCAN", "program": "dft", "known_error": "On alloys and other crystals with few anions or none in our tests, it missed measured formation enthalpies by 0.05 eV per atom and volumes by 1.5% on average. Its competing phases and elements may have used any of our builds. Put on one zero, their energies agreed within 0.13 meV per atom in nine of ten, but about one magnetic run in fifty ended in another state."}, "notes": ["A learned potential took the relaxation's first steps, and DFT finished it. No distortion of lower symmetry was looked for, except any that an order of spins or orbitals brings, so the crystal may be unstable against one.", "The hull is built from a list of measured and predicted phases of these elements, in the same method. Most of those were relaxed by a learned potential and then loosely by DFT, which in a few left the potential's cell as it was.", "In our tests the cohesive energies of 22 transition metals missed by 0.4 eV per atom on average, and a compound carries its elements' errors in proportion.", "The states at the Fermi level are averaged over about 0.1 eV.", "A label such as Y1 counts that element's sites, in the structure's order.", "The formation energy is relative to hcp Y (ferromagnetic in r²SCAN, unlike the real metal; the moments lower that metal by about 40 meV per Y atom), fcc Rh and diamond Ge.", "Our list of phases has no other structure of this formula, so none was compared."], "structure": {"cell": {"a": 9.383, "b": 9.649, "c": 10.11}, "sites": [["Y", "8l", 0, 0.3044, 0.2375], ["Y", "8m", 0.1905, 0, 0.169], ["Y", "8n", 0.2801, 0.3234, 0], ["Rh", "4g", 0, 0.1651, 0], ["Rh", "4i", 0, 0, 0.37], ["Ge", "2b", 0, 0.5, 0.5], ["Ge", "2d", 0.5, 0, 0.5]], "relaxed_in": "r²SCAN", "before_relaxation": {"source": "a guess, made by putting other elements into a known structure and scaling its cell", "space_group": "Immm", "cell": {"a": 9.356, "b": 9.58, "c": 10.249}, "sites": [["Y", "8l", 0, 0.297, 0.2372], ["Y", "8m", 0.1919, 0, 0.1708], ["Y", "8n", 0.2873, 0.3187, 0], ["Rh", "4g", 0, 0.1646, 0], ["Rh", "4i", 0, 0, 0.3686], ["Ge", "2b", 0, 0.5, 0.5], ["Ge", "2d", 0.5, 0, 0.5]]}}, "values": {"formation_energy_eV_per_atom": -0.646, "energy_above_hull_meV_per_atom": 79, "cohesive_energy_eV_per_atom": 5.03, "band_gap_eV": 0.0, "states_at_fermi_level_per_eV_per_atom": 0.58, "unenhanced_sommerfeld_coefficient_mJ_per_K2_per_mol_of_atoms": 1.38, "density_g_per_cm3": 5.89, "volume_Å3_per_atom": 25.43, "magnetic_order": "none", "dimensions_of_bonding": 3, "is_polar": false, "nearest_neighbours_Å": {"Rh–Rh": 2.63, "Y–Rh": 2.71, "Y–Ge": 3.05}, "neighbours": {"Y1": "2 Rh at 2.75 and 3.23 Å, 2 Ge at 3.05 and 3.26 Å and 8 Y at 3.51 to 3.59 Å", "Y2": "3 Rh (1 at 2.71 and 2 at 2.94 Å), 1 Ge at 3.37 Å and 10 Y at 3.42 to 3.77 Å", "Y3": "3 Rh (2 at 2.98 and 1 at 3.04 Å), 2 Ge at 3.13 and 3.74 Å and 9 Y at 3.41 to 3.77 Å", "Rh1": "8 Y (2 at 2.75, 4 at 2.94 and 2 at 3.04 Å), 1 Rh at 3.19 Å and 1 Ge at 3.23 Å", "Rh2": "1 Rh at 2.63 Å and 8 Y (2 at 2.71, 4 at 2.98 and 2 at 3.23 Å)", "Ge1": "12 Y (4 at 3.26, 4 at 3.37 and 4 at 3.74 Å) [icosahedron]", "Ge2": "8 Y (4 at 3.05 and 4 at 3.13 Å) and 2 Rh at 3.23 Å"}, "lowest_mixture_of_other_formulas": [{"formula": "Y7Rh3", "space_group": "Pnma", "share_of_atoms": 0.556, "formation_energy_eV_per_atom": -0.613, "structure_is_by_analogy": true}, {"formula": "Y5Ge3", "space_group": "P6_3/mcm", "share_of_atoms": 0.296, "formation_energy_eV_per_atom": -0.927, "structure_is_from": "the Materials Project"}, {"formula": "Y5Rh3", "space_group": "P4/ncc", "share_of_atoms": 0.148, "formation_energy_eV_per_atom": -0.737, "structure_is_by_analogy": true}], "energy_above_that_mixture_meV_per_atom": 79}, "notes_on_the_results": {"notes": ["No lower state came from starting with parallel or opposed spins."]}, "run_times": {"relaxation_and_ground_state": ["The learned potential PET-MAD, first guess at the structure, which DFT may not use (18 atoms): 13 s on 4 vCPUs (AMD EPYC).", "r²SCAN single point, 2 runs (18 atoms): 28 s (96 k-points, light settings) and 89 s (3×3×3 k-mesh, spin-polarised) on 4 vCPUs (Intel Xeon).", "r²SCAN single point, 10 runs: from 21 s to 1.8 min (both of those: 18 atoms, 96 k-points, spin-polarised, light settings) on 16 vCPUs (Intel Xeon), summing to 8.4 min.", "r²SCAN relaxation (18 atoms, 96 k-points, 5 steps): 31 s on 16 vCPUs (Intel Xeon).", "r²SCAN single point with band energies (18 atoms, 96 k-points, bands at 107 k-points): 85 s on 16 vCPUs (Intel Xeon).", "Together these used 2.9 vCPU-hours."]}}